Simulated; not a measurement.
{"formula": "Y2TeSe2", "space_group": "Immm", "property": "point defect", "of": {"defect": "Zr on Y's site"}, "method": {"name": "HSE06 supercell at one k-point, with the atoms held where r²SCAN+rVV10 left them after a search in PBEsol, and corrected for its size", "program": "VASP 6.6.1, with our DFT code for the band gap and the permittivities, and pydefect 0.10.1 for the correction"}, "notes": ["Charges from +1 to −3 were calculated, in a supercell of 50 atoms whose images lie 12.0 Å apart. There, at one mean-value k-point, away from Γ, VASP relaxed 21 defect structures with PBEsol, and then, with r²SCAN+rVV10, the best at each charge that the defect held. A relaxation stops, often at its first step in the second functional, once it is predicted to gain under 4 meV more in the first or 8 meV in the second, and that gain is counted. One that runs out of steps may have up to 50 meV left. The size correction (after Kumagai and Oba) uses a static permittivity of 11.9 to 16.4 by axis.", "Where Zr has a partly filled d or f shell, its levels are less sure, since its structures and spins come from semilocal functionals, and a hybrid too can misplace such a shell.", "Only the nearest neighbours are listed, so longer bonds may be left out.", "The remaining notes are on the crystal's structure and ground state.", "The gap in r²SCAN+rVV10 is typically 20 to 30% too narrow, by our tests.", "With spin–orbit coupling a gap in r²SCAN+rVV10 is usually too narrow, so it needn't be nearer the real one than the gap without."], "structure": {"cell": {"a": 4.225, "b": 5.631, "c": 13.301}, "sites": [["Y", "4i", 0, 0, 0.1658], ["Te", "2b", 0, 0.5, 0.5], ["Se", "4j", 0.5, 0, 0.3096]], "relaxed_in": "r²SCAN+rVV10", "starting_structure": "a calculated one, made by putting other elements into a structure from the Materials Project or the Crystallography Open Database and relaxing it with the learned potential PET-OMat"}, "values": {"host_band_gap_eV": 2.14, "stable_charges": [1, 0], "further_charges_may_be_stable": true, "transition_levels": [{"charges": "+1/0", "above_valence_band_eV": 1.76, "below_conduction_band_eV": 0.38}]}, "ground_state": {"method": "r²SCAN+rVV10", "program": "our DFT code", "energy_above_hull_meV_per_atom": 14, "magnetic_order": "none"}, "notes_on_the_results": {"notes": ["VASP then ran HSE06 on five of the defect's structures and on the perfect cell, with the atoms held. Those are the states that were stable in r²SCAN or might become so, with any other spin that lay lowest in PBEsol but that neither of the two could hold, and the hybrid hasn't tested any other charge. The valence-band top is the perfect cell's highest level, moved by r²SCAN's step from its k-point to the true top, and the gap of 2.1 eV is HSE06's by our DFT code. These values leave out spin–orbit coupling, which narrows the ground state's gap by 0.15 eV.", "As the Fermi level rises through the gap, the defect's charge goes from +1 to 0. (+1/0) lies 1.76 eV above the valence-band top and 0.38 eV below the conduction-band bottom. No negative state was found to be stable in the gap (but no starting structure put a second electron into the first one's distortion).", "Counting from the valence-band top, the study from r²SCAN+rVV10's energies, in the same gap, has (+1/0) at 1.69 eV. That study's energy at a charge of 0 isn't plain r²SCAN's, whose self-interaction tends to spread a carrier. The trapped electron's energy is taken from its orbital, as calculated in the same structure without that carrier.", "At a charge of +1, it has 4 Se at 2.70 to 2.73 Å and 2 Te at 2.93 Å, where Y had 4 Se at 2.84 Å and 2 Te at 3.05 Å. At a charge of 0, with one unpaired electron and 81% of the atoms' spin on one Zr, it has 4 Se at 2.72 to 2.77 Å and 2 Te at 2.98 to 3.06 Å, where Y had 4 Se at 2.84 Å and 2 Te at 3.05 Å.", "With self-interaction taken out, the study in r²SCAN traps an electron 0.44 eV from the conduction-band bottom, at a charge of 0. Methods can differ by half an eV or more on such a carrier, even on one structure."], "on_the_method": {"known_error": "Twenty donors' levels were 0.13 eV from measured ones on average, but the eight deeper than 0.1 eV were 0.3 off and the worst 1.2."}}, "run_times": {"this_property": ["Our DFT code, r²SCAN single point, 2 runs (5 atoms): 6 s (64 k-points) and 6 s (240 k-points) on 4 vCPUs.", "Our DFT code, r²SCAN single point with band energies, 2 runs (5 atoms, 64 k-points): 5 s (bands at 9 k-points) and 10 s (bands at 78 k-points) on 4 vCPUs.", "Our DFT code, HSE06 single point with band energies (5 atoms, 72 k-points, bands at 5 k-points): 83 s on 16 vCPUs (Intel Xeon).", "Our DFT code, r²SCAN single point with band energies (5 atoms, 135 k-points, bands at 4 k-points): 10 s on 4 vCPUs (Intel Xeon).", "Our DFT code, r²SCAN DFPT Γ-point phonons, permittivity and Born charges with their ground state (5 atoms, 96 k-points, further k-points of its own for the field's response): 27 s on 16 vCPUs (Intel Xeon).", "pydefect, finite-size charge corrections, 34 runs: 1 to 3 s each on 4 vCPUs (AMD EPYC), summing to 75 s.", "Its runs, timed or not, include those on the perfect crystal, and the semilocal search for the defect's structures."]}}